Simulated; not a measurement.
{"formula": "Sc2CoInC", "space_group": "P4/mmm", "property": "altermagnetism and spin splitting", "method": {"name": "r²SCAN", "program": "dft", "known_error": "Its classing of a given order agreed with a second analysis for all 137 antiferromagnets in our tests, so it is as sure as the calculated order and structure."}, "notes": ["The remaining notes are on the crystal's structure and ground state.", "r²SCAN puts the magnetic metals Cr, Fe and Co too low in energy beside many of their compounds, so one that has been made can seem unstable, most of all where that element is among its competing phases.", "r²SCAN can give a metal moments that are too large, or that the real one lacks, and can choose the wrong order."], "values": {"is_altermagnet": false, "largest_spin_moment_within_a_sphere_μB": 1.69}, "structure": {"cell": {"a": 4.59, "c": 3.835}, "sites": [["Sc", "2e", 0, 0.5, 0.5], ["Co", "1a", 0, 0, 0], ["In", "1c", 0.5, 0.5, 0], ["C", "1b", 0, 0, 0.5]], "relaxed_in": "r²SCAN", "starting_structure": "a calculated one from the Alexandria database"}, "ground_state": {"method": "r²SCAN", "program": "dft", "energy_above_hull_meV_per_atom": 83, "magnetic_order": "antiferromagnetic"}, "notes_on_the_results": {"notes": ["In the calculated order, spins are parallel out to 3.83 Å, and opposed in half of the Co–Co pairs at 4.59 Å and in half at 5.98 Å. The real crystal's pattern can be another.", "It isn't an altermagnet, since a translation takes one spin's atoms to the other's, which makes the two spins' bands the same at every k-point. None of the orders that were searched is one."]}}